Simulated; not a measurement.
{"series": "Oxygen vacancies in whole cells of amorphous In–Ga–Zn oxides with Ga:Zn = 1:1", "what_changes": "In's share of the cations, and the rate of cooling where the members' names differ in it", "about": "These values are gathered from the members' own records, and the series may have further members that aren't given here. A pair of members is compared in the methods that have both. The methods disagree on it if two put it in opposite orders, each by more than any stated margin, and it's otherwise too close to tell if one is within that margin. Signs are counted likewise. A percentage is null where the mean size is within the margin. Agreement between methods doesn't show that they're right.", "quantities": [{"quantity": "the mean over cells of the level (+2/0) between a cell's lowest forms, from the conduction edge, in eV", "methods_and_checks": ["Plane-wave PAW DFT, in periodic amorphous cells of about 72 metal atoms that a learned potential quenched and r²SCAN relaxed. r²SCAN found the structures, and the hybrids are single points there. DD-PBE0 has 1/ε∞ of exact exchange, and HISS is a double range-separated hybrid. \"HSE06, relaxed\" is no single point, but has each structure converged again in HSE06. The hybrids ran only at each cell's weightiest sites and saddles, of which there are mostly 10 to 25. The ionised vacancy's lowest site is the lowest of a search with a short anneal, net of any lasting gain that was found in the glass, and without changes that span the cell, which can lie lower. A neutral form counts only if it keeps its electrons, though one that gives them to the conduction band may lie lower. The methods share their cells, so they can agree on a difference that is only the cells' scatter, and the margin is only about one standard error of a difference. A formation energy has the Fermi level at the same method's conduction edge, with the atoms at rest, counts O from ½O₂ and H from ½H₂, and has Kumagai and Oba's correction for a charge's images, as the mean over the cell's converged structures at that charge. The level is the Fermi level at which the lowest forms that were found at the two charges tie, wherever they lie in the cell. It's counted from that edge, so one in the gap is negative. We found no measured thermodynamic level or formation energy of this defect in an amorphous film, so those and their trends with composition are unchecked. In crystalline ZnO, each method makes the vacancy deep, with no stable +1 charge, as is observed. Its filled level's depth there was 32% (1.0 eV) less than its absorption peak's energy in HSE06, which misses our bar of 0.8 eV, and 9 to 11% less in DD-PBE0 and HISS. With no bar set, 53 neutral vacancies' filled levels in amorphous InGaZnO₄ were compared with the mean optical depths of states in two sorts of transistor, which were put down to vacancies only by comparison with DFT. On average HSE06's were 17 and 31% too shallow, DD-PBE0's 36 and 13% too deep, and HISS's within 15%. HSE06's gap of amorphous InGaZnO₄ is 21% under measured ones, and DD-PBE0's and HISS's are 8 to 9% over."], "members": [{"member": "In:Ga:Zn = 0:1:1, cooled at 10 K/ps", "note": "8 cells have it, and the standard error is about 0.06.", "r²SCAN": 0.16, "HSE06": -0.09, "DD-PBE0": -0.58, "HISS": -0.37, "HSE06, relaxed": -0.1}, {"member": "In:Ga:Zn = 1:1:1, cooled at 10 K/ps", "note": "8 cells have it, and the standard error is about 0.03.", "r²SCAN": 0.42, "HSE06": 0.2, "DD-PBE0": -0.19, "HISS": -0.1, "HSE06, relaxed": 0.17}, {"member": "In:Ga:Zn = 2:1:1, cooled at 10 K/ps", "note": "8 cells have it, and the standard error is about 0.06.", "r²SCAN": 0.47, "HSE06": 0.28, "DD-PBE0": -0.08, "HISS": 0.02, "HSE06, relaxed": 0.24}, {"member": "In:Ga:Zn = 3:1:1, cooled at 10 K/ps", "note": "8 cells have it, and the standard error is about 0.08. In 1 of those cells it rests on a trap that is shallow in r²SCAN, and half or more of such forms ionised in a larger cell.", "r²SCAN": 0.59, "HSE06": 0.45, "DD-PBE0": 0.11, "HISS": 0.19, "HSE06, relaxed": 0.41}, {"member": "In:Ga:Zn = 4:1:1, cooled at 10 K/ps", "note": "7 cells have it, and the standard error is about 0.06. In 1 of those cells it rests on a trap that is shallow in r²SCAN, and half or more of such forms ionised in a larger cell.", "r²SCAN": 0.64, "HSE06": 0.49, "DD-PBE0": 0.16, "HISS": 0.27, "HSE06, relaxed": 0.44}, {"member": "In:Ga:Zn = 10:1:1, cooled at 30 K/ps", "note": "6 cells have it, and the standard error is about 0.06. In 3 of those cells it rests on a trap that is shallow in r²SCAN, and half or more of such forms ionised in a larger cell.", "r²SCAN": 0.75, "HSE06": 0.6, "DD-PBE0": 0.3, "HISS": 0.31, "HSE06, relaxed": 0.55}], "agreement": {"margin": 0.12, "all methods": {"on_each_member's_sign": {"agree": 2, "disagree": 2, "too_close_to_tell": 2}, "on_each_pair's_order": {"agree": 10, "disagree": 0, "too_close_to_tell": 5}}, "HSE06 against r²SCAN": {"on_each_member's_sign": {"agree": 5, "disagree": 0, "too_close_to_tell": 1}, "on_each_pair's_order": {"agree": 11, "disagree": 0, "too_close_to_tell": 4}, "mean_difference": -0.183, "mean_absolute_difference_as_percent_of_the_mean_size": 36.3, "mean_absolute_difference_in_changes_between_members_as_percent_of_their_mean_size": 21.4}, "DD-PBE0 against r²SCAN": {"on_each_member's_sign": {"agree": 2, "disagree": 2, "too_close_to_tell": 2}, "on_each_pair's_order": {"agree": 11, "disagree": 0, "too_close_to_tell": 4}, "mean_difference": -0.552, "mean_absolute_difference_as_percent_of_the_mean_size": 109.2, "mean_absolute_difference_in_changes_between_members_as_percent_of_their_mean_size": 51.2}, "HISS against r²SCAN": {"on_each_member's_sign": {"agree": 3, "disagree": 1, "too_close_to_tell": 2}, "on_each_pair's_order": {"agree": 10, "disagree": 0, "too_close_to_tell": 5}, "mean_difference": -0.452, "mean_absolute_difference_as_percent_of_the_mean_size": 89.4, "mean_absolute_difference_in_changes_between_members_as_percent_of_their_mean_size": 31.4}, "HSE06, relaxed against r²SCAN": {"on_each_member's_sign": {"agree": 5, "disagree": 0, "too_close_to_tell": 1}, "on_each_pair's_order": {"agree": 11, "disagree": 0, "too_close_to_tell": 4}, "mean_difference": -0.22, "mean_absolute_difference_as_percent_of_the_mean_size": 43.6, "mean_absolute_difference_in_changes_between_members_as_percent_of_their_mean_size": 15.5}}}, {"quantity": "the mean over cells of a cell's lowest formation energy at charge +2, with the Fermi level at the conduction edge, in eV", "methods_and_checks": ["Plane-wave PAW DFT, in periodic amorphous cells of about 72 metal atoms that a learned potential quenched and r²SCAN relaxed. r²SCAN found the structures, and the hybrids are single points there. DD-PBE0 has 1/ε∞ of exact exchange, and HISS is a double range-separated hybrid. \"HSE06, relaxed\" is no single point, but has each structure converged again in HSE06. The hybrids ran only at each cell's weightiest sites and saddles, of which there are mostly 10 to 25. The ionised vacancy's lowest site is the lowest of a search with a short anneal, net of any lasting gain that was found in the glass, and without changes that span the cell, which can lie lower. A neutral form counts only if it keeps its electrons, though one that gives them to the conduction band may lie lower. The methods share their cells, so they can agree on a difference that is only the cells' scatter, and the margin is only about one standard error of a difference. A formation energy has the Fermi level at the same method's conduction edge, with the atoms at rest, counts O from ½O₂ and H from ½H₂, and has Kumagai and Oba's correction for a charge's images, as the mean over the cell's converged structures at that charge. The level is the Fermi level at which the lowest forms that were found at the two charges tie, wherever they lie in the cell. It's counted from that edge, so one in the gap is negative. We found no measured thermodynamic level or formation energy of this defect in an amorphous film, so those and their trends with composition are unchecked. In crystalline ZnO, each method makes the vacancy deep, with no stable +1 charge, as is observed. Its filled level's depth there was 32% (1.0 eV) less than its absorption peak's energy in HSE06, which misses our bar of 0.8 eV, and 9 to 11% less in DD-PBE0 and HISS. With no bar set, 53 neutral vacancies' filled levels in amorphous InGaZnO₄ were compared with the mean optical depths of states in two sorts of transistor, which were put down to vacancies only by comparison with DFT. On average HSE06's were 17 and 31% too shallow, DD-PBE0's 36 and 13% too deep, and HISS's within 15%. HSE06's gap of amorphous InGaZnO₄ is 21% under measured ones, and DD-PBE0's and HISS's are 8 to 9% over."], "members": [{"member": "In:Ga:Zn = 0:1:1, cooled at 10 K/ps", "note": "8 cells have it, and the standard error is about 0.11.", "r²SCAN": 2.76, "HSE06": 3.08, "DD-PBE0": 4.17, "HISS": 4.0, "HSE06, relaxed": 3.11}, {"member": "In:Ga:Zn = 1:1:1, cooled at 10 K/ps", "note": "8 cells have it, and the standard error is about 0.07.", "r²SCAN": 1.94, "HSE06": 2.11, "DD-PBE0": 2.94, "HISS": 3.02, "HSE06, relaxed": 2.16}, {"member": "In:Ga:Zn = 2:1:1, cooled at 10 K/ps", "note": "8 cells have it, and the standard error is about 0.05.", "r²SCAN": 1.63, "HSE06": 1.77, "DD-PBE0": 2.52, "HISS": 2.66, "HSE06, relaxed": 1.86}, {"member": "In:Ga:Zn = 3:1:1, cooled at 10 K/ps", "note": "8 cells have it, and the standard error is about 0.13.", "r²SCAN": 1.43, "HSE06": 1.51, "DD-PBE0": 2.21, "HISS": 2.42, "HSE06, relaxed": 1.59}, {"member": "In:Ga:Zn = 4:1:1, cooled at 10 K/ps", "note": "7 cells have it, and the standard error is about 0.12.", "r²SCAN": 1.4, "HSE06": 1.47, "DD-PBE0": 2.13, "HISS": 2.26, "HSE06, relaxed": 1.55}, {"member": "In:Ga:Zn = 10:1:1, cooled at 30 K/ps", "note": "6 cells have it, and the standard error is about 0.07.", "r²SCAN": 1.0, "HSE06": 1.04, "DD-PBE0": 1.66, "HISS": 1.98, "HSE06, relaxed": 1.15}], "agreement": {"margin": 0.19, "all methods": {"on_each_member's_sign": {"agree": 6, "disagree": 0}, "on_each_pair's_order": {"agree": 14, "disagree": 0, "too_close_to_tell": 1}}, "HSE06 against r²SCAN": {"on_each_member's_sign": {"agree": 6, "disagree": 0}, "on_each_pair's_order": {"agree": 14, "disagree": 0, "too_close_to_tell": 1}, "mean_difference": 0.137, "mean_absolute_difference_as_percent_of_the_mean_size": 8.1}, "DD-PBE0 against r²SCAN": {"on_each_member's_sign": {"agree": 6, "disagree": 0}, "on_each_pair's_order": {"agree": 14, "disagree": 0, "too_close_to_tell": 1}, "mean_difference": 0.912, "mean_absolute_difference_as_percent_of_the_mean_size": 53.8, "mean_absolute_difference_in_changes_between_members_as_percent_of_their_mean_size": 44.0}, "HISS against r²SCAN": {"on_each_member's_sign": {"agree": 6, "disagree": 0}, "on_each_pair's_order": {"agree": 14, "disagree": 0, "too_close_to_tell": 1}, "mean_difference": 1.03, "mean_absolute_difference_as_percent_of_the_mean_size": 60.8, "mean_absolute_difference_in_changes_between_members_as_percent_of_their_mean_size": 21.1}, "HSE06, relaxed against r²SCAN": {"on_each_member's_sign": {"agree": 6, "disagree": 0}, "on_each_pair's_order": {"agree": 14, "disagree": 0, "too_close_to_tell": 1}, "mean_difference": 0.21, "mean_absolute_difference_as_percent_of_the_mean_size": 12.4, "mean_absolute_difference_in_changes_between_members_as_percent_of_their_mean_size": 12.2}}}, {"quantity": "the mean over cells of a cell's lowest formation energy at charge 0, with the Fermi level at the conduction edge, in eV", "methods_and_checks": ["Plane-wave PAW DFT, in periodic amorphous cells of about 72 metal atoms that a learned potential quenched and r²SCAN relaxed. r²SCAN found the structures, and the hybrids are single points there. DD-PBE0 has 1/ε∞ of exact exchange, and HISS is a double range-separated hybrid. \"HSE06, relaxed\" is no single point, but has each structure converged again in HSE06. The hybrids ran only at each cell's weightiest sites and saddles, of which there are mostly 10 to 25. The ionised vacancy's lowest site is the lowest of a search with a short anneal, net of any lasting gain that was found in the glass, and without changes that span the cell, which can lie lower. A neutral form counts only if it keeps its electrons, though one that gives them to the conduction band may lie lower. The methods share their cells, so they can agree on a difference that is only the cells' scatter, and the margin is only about one standard error of a difference. A formation energy has the Fermi level at the same method's conduction edge, with the atoms at rest, counts O from ½O₂ and H from ½H₂, and has Kumagai and Oba's correction for a charge's images, as the mean over the cell's converged structures at that charge. The level is the Fermi level at which the lowest forms that were found at the two charges tie, wherever they lie in the cell. It's counted from that edge, so one in the gap is negative. We found no measured thermodynamic level or formation energy of this defect in an amorphous film, so those and their trends with composition are unchecked. In crystalline ZnO, each method makes the vacancy deep, with no stable +1 charge, as is observed. Its filled level's depth there was 32% (1.0 eV) less than its absorption peak's energy in HSE06, which misses our bar of 0.8 eV, and 9 to 11% less in DD-PBE0 and HISS. With no bar set, 53 neutral vacancies' filled levels in amorphous InGaZnO₄ were compared with the mean optical depths of states in two sorts of transistor, which were put down to vacancies only by comparison with DFT. On average HSE06's were 17 and 31% too shallow, DD-PBE0's 36 and 13% too deep, and HISS's within 15%. HSE06's gap of amorphous InGaZnO₄ is 21% under measured ones, and DD-PBE0's and HISS's are 8 to 9% over."], "members": [{"member": "In:Ga:Zn = 0:1:1, cooled at 10 K/ps", "note": "8 cells have it, and the standard error is about 0.04.", "r²SCAN": 3.08, "HSE06": 2.91, "DD-PBE0": 3.0, "HISS": 3.26, "HSE06, relaxed": 2.9}, {"member": "In:Ga:Zn = 1:1:1, cooled at 10 K/ps", "note": "8 cells have it, and the standard error is about 0.08.", "r²SCAN": 2.78, "HSE06": 2.51, "DD-PBE0": 2.55, "HISS": 2.82, "HSE06, relaxed": 2.5}, {"member": "In:Ga:Zn = 2:1:1, cooled at 10 K/ps", "note": "8 cells have it, and the standard error is about 0.09.", "r²SCAN": 2.57, "HSE06": 2.34, "DD-PBE0": 2.37, "HISS": 2.7, "HSE06, relaxed": 2.34}, {"member": "In:Ga:Zn = 3:1:1, cooled at 10 K/ps", "note": "8 cells have it, and the standard error is about 0.05.", "r²SCAN": 2.61, "HSE06": 2.4, "DD-PBE0": 2.43, "HISS": 2.8, "HSE06, relaxed": 2.4}, {"member": "In:Ga:Zn = 4:1:1, cooled at 10 K/ps", "note": "7 cells have it, and the standard error is about 0.06.", "r²SCAN": 2.68, "HSE06": 2.44, "DD-PBE0": 2.46, "HISS": 2.81, "HSE06, relaxed": 2.43}, {"member": "In:Ga:Zn = 10:1:1, cooled at 30 K/ps", "note": "7 cells have it, and the standard error is about 0.09.", "r²SCAN": 2.48, "HSE06": 2.21, "DD-PBE0": 2.24, "HISS": 2.56, "HSE06, relaxed": 2.21}], "agreement": {"margin": 0.13, "all methods": {"on_each_member's_sign": {"agree": 6, "disagree": 0}, "on_each_pair's_order": {"agree": 7, "disagree": 0, "too_close_to_tell": 8}}, "HSE06 against r²SCAN": {"on_each_member's_sign": {"agree": 6, "disagree": 0}, "on_each_pair's_order": {"agree": 8, "disagree": 0, "too_close_to_tell": 7}, "mean_difference": -0.232, "mean_absolute_difference_as_percent_of_the_mean_size": 8.6, "mean_absolute_difference_in_changes_between_members_as_percent_of_their_mean_size": 18.6}, "DD-PBE0 against r²SCAN": {"on_each_member's_sign": {"agree": 6, "disagree": 0}, "on_each_pair's_order": {"agree": 8, "disagree": 0, "too_close_to_tell": 7}, "mean_difference": -0.192, "mean_absolute_difference_as_percent_of_the_mean_size": 7.1, "mean_absolute_difference_in_changes_between_members_as_percent_of_their_mean_size": 26.2}, "HISS against r²SCAN": {"on_each_member's_sign": {"agree": 6, "disagree": 0}, "on_each_pair's_order": {"agree": 7, "disagree": 0, "too_close_to_tell": 8}, "mean_difference": 0.125, "mean_absolute_difference_as_percent_of_the_mean_size": 4.6, "mean_absolute_difference_in_changes_between_members_as_percent_of_their_mean_size": 28.4}, "HSE06, relaxed against r²SCAN": {"on_each_member's_sign": {"agree": 6, "disagree": 0}, "on_each_pair's_order": {"agree": 8, "disagree": 0, "too_close_to_tell": 7}, "mean_difference": -0.237, "mean_absolute_difference_as_percent_of_the_mean_size": 8.8, "mean_absolute_difference_in_changes_between_members_as_percent_of_their_mean_size": 18.9}}}, {"quantity": "the mean over cells of the long-range barrier at charge +2, in eV", "methods_and_checks": ["Plane-wave PAW DFT, in periodic amorphous cells of about 72 metal atoms that a learned potential quenched and r²SCAN relaxed. r²SCAN found the structures, and the hybrids are single points there. DD-PBE0 has 1/ε∞ of exact exchange, and HISS is a double range-separated hybrid. \"HSE06, relaxed\" is no single point, but has each structure converged again in HSE06. The hybrids ran only at each cell's weightiest sites and saddles, of which there are mostly 10 to 25. The ionised vacancy's lowest site is the lowest of a search with a short anneal, net of any lasting gain that was found in the glass, and without changes that span the cell, which can lie lower. A neutral form counts only if it keeps its electrons, though one that gives them to the conduction band may lie lower. The methods share their cells, so they can agree on a difference that is only the cells' scatter, and the margin is only about one standard error of a difference. D is the diffusivity of one defect of charge +2 on a cell's network of hops, and the barrier is that of the lowest way across it. D is the vacancy's, as the net flow of O that it carries, and not a tracer's. D at the edge is for the Fermi level at the conduction edge, if the ionised vacancy freely becomes the cell's lowest neutral one, which is assumed not to move. That one's hops would raise it, and a lower neutral form would lower it. It leaves out the charge +1, and the change in vibrations between those two. We found no measured barrier or rate that is known to be this defect's, so these values are unchecked. Models of films' anneals and transistors' drift that were built on like calculations have missed their tests against measurements."], "members": [{"member": "In:Ga:Zn = 0:1:1, cooled at 10 K/ps", "note": "8 cells have it, and the standard error is about 0.08.", "r²SCAN": 1.75, "HSE06": 1.84, "DD-PBE0": 1.89, "HISS": 2.02, "HSE06, relaxed": 1.84}, {"member": "In:Ga:Zn = 1:1:1, cooled at 10 K/ps", "note": "8 cells have it, and the standard error is about 0.06.", "r²SCAN": 1.35, "HSE06": 1.43, "DD-PBE0": 1.46, "HISS": 1.6, "HSE06, relaxed": 1.43}, {"member": "In:Ga:Zn = 2:1:1, cooled at 10 K/ps", "note": "8 cells have it, and the standard error is about 0.07.", "r²SCAN": 1.32, "HSE06": 1.34, "DD-PBE0": 1.35, "HISS": 1.51, "HSE06, relaxed": 1.33}, {"member": "In:Ga:Zn = 3:1:1, cooled at 10 K/ps", "note": "8 cells have it, and the standard error is about 0.10.", "r²SCAN": 1.35, "HSE06": 1.42, "DD-PBE0": 1.42, "HISS": 1.59, "HSE06, relaxed": 1.41}, {"member": "In:Ga:Zn = 4:1:1, cooled at 10 K/ps", "note": "7 cells have it, and the standard error is about 0.08.", "r²SCAN": 1.31, "HSE06": 1.38, "DD-PBE0": 1.39, "HISS": 1.62, "HSE06, relaxed": 1.37}, {"member": "In:Ga:Zn = 10:1:1, cooled at 30 K/ps", "note": "6 cells have it, and the standard error is about 0.08.", "r²SCAN": 1.32, "HSE06": 1.34, "DD-PBE0": 1.35, "HISS": 1.41, "HSE06, relaxed": 1.35}], "agreement": {"margin": 0.14, "all methods": {"on_each_member's_sign": {"agree": 6, "disagree": 0}, "on_each_pair's_order": {"agree": 5, "disagree": 0, "too_close_to_tell": 10}}, "HSE06 against r²SCAN": {"on_each_member's_sign": {"agree": 6, "disagree": 0}, "on_each_pair's_order": {"agree": 5, "disagree": 0, "too_close_to_tell": 10}, "mean_difference": 0.0583, "mean_absolute_difference_as_percent_of_the_mean_size": 4.2, "mean_absolute_difference_in_changes_between_members_as_percent_of_their_mean_size": 22.8}, "DD-PBE0 against r²SCAN": {"on_each_member's_sign": {"agree": 6, "disagree": 0}, "on_each_pair's_order": {"agree": 5, "disagree": 0, "too_close_to_tell": 10}, "mean_difference": 0.0767, "mean_absolute_difference_as_percent_of_the_mean_size": 5.5, "mean_absolute_difference_in_changes_between_members_as_percent_of_their_mean_size": 34.5}, "HISS against r²SCAN": {"on_each_member's_sign": {"agree": 6, "disagree": 0}, "on_each_pair's_order": {"agree": 5, "disagree": 0, "too_close_to_tell": 10}, "mean_difference": 0.225, "mean_absolute_difference_in_changes_between_members_as_percent_of_their_mean_size": 58.2}, "HSE06, relaxed against r²SCAN": {"on_each_member's_sign": {"agree": 6, "disagree": 0}, "on_each_pair's_order": {"agree": 5, "disagree": 0, "too_close_to_tell": 10}, "mean_difference": 0.055, "mean_absolute_difference_as_percent_of_the_mean_size": 3.9, "mean_absolute_difference_in_changes_between_members_as_percent_of_their_mean_size": 23.7}}}, {"quantity": "the mean over cells of the formation energy at charge +2 at the top of the lowest way of hops across a cell, with the Fermi level at the conduction edge, in eV", "methods_and_checks": ["Plane-wave PAW DFT, in periodic amorphous cells of about 72 metal atoms that a learned potential quenched and r²SCAN relaxed. r²SCAN found the structures, and the hybrids are single points there. DD-PBE0 has 1/ε∞ of exact exchange, and HISS is a double range-separated hybrid. \"HSE06, relaxed\" is no single point, but has each structure converged again in HSE06. The hybrids ran only at each cell's weightiest sites and saddles, of which there are mostly 10 to 25. The ionised vacancy's lowest site is the lowest of a search with a short anneal, net of any lasting gain that was found in the glass, and without changes that span the cell, which can lie lower. A neutral form counts only if it keeps its electrons, though one that gives them to the conduction band may lie lower. The methods share their cells, so they can agree on a difference that is only the cells' scatter, and the margin is only about one standard error of a difference. A formation energy has the Fermi level at the same method's conduction edge, with the atoms at rest, counts O from ½O₂ and H from ½H₂, and has Kumagai and Oba's correction for a charge's images, as the mean over the cell's converged structures at that charge. The level is the Fermi level at which the lowest forms that were found at the two charges tie, wherever they lie in the cell. It's counted from that edge, so one in the gap is negative. We found no measured barrier or rate that is known to be this defect's, so these values are unchecked. Models of films' anneals and transistors' drift that were built on like calculations have missed their tests against measurements."], "members": [{"member": "In:Ga:Zn = 0:1:1, cooled at 10 K/ps", "note": "8 cells have it, and the standard error is about 0.07.", "r²SCAN": 4.51, "HSE06": 4.92, "DD-PBE0": 6.06, "HISS": 6.02, "HSE06, relaxed": 4.95}, {"member": "In:Ga:Zn = 1:1:1, cooled at 10 K/ps", "note": "8 cells have it, and the standard error is about 0.07.", "r²SCAN": 3.29, "HSE06": 3.54, "DD-PBE0": 4.4, "HISS": 4.61, "HSE06, relaxed": 3.59}, {"member": "In:Ga:Zn = 2:1:1, cooled at 10 K/ps", "note": "8 cells have it, and the standard error is about 0.09.", "r²SCAN": 2.94, "HSE06": 3.11, "DD-PBE0": 3.87, "HISS": 4.17, "HSE06, relaxed": 3.19}, {"member": "In:Ga:Zn = 3:1:1, cooled at 10 K/ps", "note": "8 cells have it, and the standard error is about 0.11.", "r²SCAN": 2.78, "HSE06": 2.93, "DD-PBE0": 3.64, "HISS": 4.01, "HSE06, relaxed": 2.99}, {"member": "In:Ga:Zn = 4:1:1, cooled at 10 K/ps", "note": "7 cells have it, and the standard error is about 0.10.", "r²SCAN": 2.72, "HSE06": 2.84, "DD-PBE0": 3.52, "HISS": 3.89, "HSE06, relaxed": 2.92}, {"member": "In:Ga:Zn = 10:1:1, cooled at 30 K/ps", "note": "6 cells have it, and the standard error is about 0.09.", "r²SCAN": 2.32, "HSE06": 2.38, "DD-PBE0": 3.01, "HISS": 3.4, "HSE06, relaxed": 2.49}], "agreement": {"margin": 0.15, "all methods": {"on_each_member's_sign": {"agree": 6, "disagree": 0}, "on_each_pair's_order": {"agree": 14, "disagree": 0, "too_close_to_tell": 1}}, "HSE06 against r²SCAN": {"on_each_member's_sign": {"agree": 6, "disagree": 0}, "on_each_pair's_order": {"agree": 14, "disagree": 0, "too_close_to_tell": 1}, "mean_difference": 0.193, "mean_absolute_difference_as_percent_of_the_mean_size": 6.3, "mean_absolute_difference_in_changes_between_members_as_percent_of_their_mean_size": 16.8}, "DD-PBE0 against r²SCAN": {"on_each_member's_sign": {"agree": 6, "disagree": 0}, "on_each_pair's_order": {"agree": 14, "disagree": 0, "too_close_to_tell": 1}, "mean_difference": 0.99, "mean_absolute_difference_as_percent_of_the_mean_size": 32.0, "mean_absolute_difference_in_changes_between_members_as_percent_of_their_mean_size": 41.3}, "HISS against r²SCAN": {"on_each_member's_sign": {"agree": 6, "disagree": 0}, "on_each_pair's_order": {"agree": 14, "disagree": 0, "too_close_to_tell": 1}, "mean_difference": 1.26, "mean_absolute_difference_as_percent_of_the_mean_size": 40.6, "mean_absolute_difference_in_changes_between_members_as_percent_of_their_mean_size": 20.3}, "HSE06, relaxed against r²SCAN": {"on_each_member's_sign": {"agree": 6, "disagree": 0}, "on_each_pair's_order": {"agree": 14, "disagree": 0, "too_close_to_tell": 1}, "mean_difference": 0.262, "mean_absolute_difference_as_percent_of_the_mean_size": 8.5, "mean_absolute_difference_in_changes_between_members_as_percent_of_their_mean_size": 13.2}}}, {"quantity": "the mean over cells of log10 of D, in cm²/s, at 300 °C", "methods_and_checks": ["Plane-wave PAW DFT, in periodic amorphous cells of about 72 metal atoms that a learned potential quenched and r²SCAN relaxed. r²SCAN found the structures, and the hybrids are single points there. DD-PBE0 has 1/ε∞ of exact exchange, and HISS is a double range-separated hybrid. \"HSE06, relaxed\" is no single point, but has each structure converged again in HSE06. The hybrids ran only at each cell's weightiest sites and saddles, of which there are mostly 10 to 25. The ionised vacancy's lowest site is the lowest of a search with a short anneal, net of any lasting gain that was found in the glass, and without changes that span the cell, which can lie lower. A neutral form counts only if it keeps its electrons, though one that gives them to the conduction band may lie lower. The methods share their cells, so they can agree on a difference that is only the cells' scatter, and the margin is only about one standard error of a difference. D is the diffusivity of one defect of charge +2 on a cell's network of hops, and the barrier is that of the lowest way across it. D is the vacancy's, as the net flow of O that it carries, and not a tracer's. D at the edge is for the Fermi level at the conduction edge, if the ionised vacancy freely becomes the cell's lowest neutral one, which is assumed not to move. That one's hops would raise it, and a lower neutral form would lower it. It leaves out the charge +1, and the change in vibrations between those two. We found no measured barrier or rate that is known to be this defect's, so these values are unchecked. Models of films' anneals and transistors' drift that were built on like calculations have missed their tests against measurements."], "members": [{"member": "In:Ga:Zn = 0:1:1, cooled at 10 K/ps", "note": "8 cells have it, and the standard error is about 0.7."}, {"member": "In:Ga:Zn = 1:1:1, cooled at 10 K/ps", "note": "8 cells have it, and the standard error is about 0.4.", "HSE06, relaxed": -13.4}, {"member": "In:Ga:Zn = 2:1:1, cooled at 10 K/ps", "note": "8 cells have it, and the standard error is about 0.6.", "r²SCAN": -13.1}, {"member": "In:Ga:Zn = 3:1:1, cooled at 10 K/ps", "note": "8 cells have it, and the standard error is about 0.8.", "HSE06": -13.2, "DD-PBE0": -13.3, "HISS": -14.5, "HSE06, relaxed": -13.1}, {"member": "In:Ga:Zn = 4:1:1, cooled at 10 K/ps", "note": "7 cells have it, and the standard error is about 0.8.", "r²SCAN": -12.6, "HSE06": -13.1, "DD-PBE0": -13.2, "HSE06, relaxed": -13.1}, {"member": "In:Ga:Zn = 10:1:1, cooled at 30 K/ps", "note": "6 cells have it, and the standard error is about 0.5."}]}, {"quantity": "the mean over cells of log10 of D at the edge, in cm²/s, at 300 °C", "methods_and_checks": ["Plane-wave PAW DFT, in periodic amorphous cells of about 72 metal atoms that a learned potential quenched and r²SCAN relaxed. r²SCAN found the structures, and the hybrids are single points there. DD-PBE0 has 1/ε∞ of exact exchange, and HISS is a double range-separated hybrid. \"HSE06, relaxed\" is no single point, but has each structure converged again in HSE06. The hybrids ran only at each cell's weightiest sites and saddles, of which there are mostly 10 to 25. The ionised vacancy's lowest site is the lowest of a search with a short anneal, net of any lasting gain that was found in the glass, and without changes that span the cell, which can lie lower. A neutral form counts only if it keeps its electrons, though one that gives them to the conduction band may lie lower. The methods share their cells, so they can agree on a difference that is only the cells' scatter, and the margin is only about one standard error of a difference. D is the diffusivity of one defect of charge +2 on a cell's network of hops, and the barrier is that of the lowest way across it. D is the vacancy's, as the net flow of O that it carries, and not a tracer's. D at the edge is for the Fermi level at the conduction edge, if the ionised vacancy freely becomes the cell's lowest neutral one, which is assumed not to move. That one's hops would raise it, and a lower neutral form would lower it. It leaves out the charge +1, and the change in vibrations between those two. We found no measured barrier or rate that is known to be this defect's, so these values are unchecked. Models of films' anneals and transistors' drift that were built on like calculations have missed their tests against measurements."], "members": [{"member": "In:Ga:Zn = 0:1:1, cooled at 10 K/ps", "note": "8 cells have it, and the standard error is about 0.6."}, {"member": "In:Ga:Zn = 1:1:1, cooled at 10 K/ps", "note": "8 cells have it, and the standard error is about 0.6.", "HSE06, relaxed": -13.4}, {"member": "In:Ga:Zn = 2:1:1, cooled at 10 K/ps", "note": "8 cells have it, and the standard error is about 0.8.", "r²SCAN": -13.1}, {"member": "In:Ga:Zn = 3:1:1, cooled at 10 K/ps", "note": "8 cells have it, and the standard error is about 0.7.", "HSE06": -13.2, "HISS": -14.8, "HSE06, relaxed": -13.1}, {"member": "In:Ga:Zn = 4:1:1, cooled at 10 K/ps", "note": "7 cells have it, and the standard error is about 0.7.", "r²SCAN": -12.6, "HSE06": -13.1, "DD-PBE0": -13.3, "HSE06, relaxed": -13.1}, {"member": "In:Ga:Zn = 10:1:1, cooled at 30 K/ps", "note": "6 cells have it, and the standard error is about 0.5."}]}]}